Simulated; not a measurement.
{"formula": "MnSbSe2I", "space_group": "C2/m", "property": "a calculation that gave no result", "of": {"calculation": "the peeling of one layer"}, "method": {"name": "the peeling of one layer, for the crystal as relaxed in r²SCAN+rVV10", "program": "The DFT code for the ground state"}, "notes": ["Those differ slightly, which adds to the error of any difference between the runs, and can by itself fail a check.", "The remaining notes are on the crystal's structure and ground state.", "Without a U, the gap in r²SCAN+rVV10 of a compound with moments on an open d shell can be several times too narrow.", "With spin–orbit coupling a gap in r²SCAN+rVV10 is usually too narrow, so it needn't be nearer the real one than the gap without.", "r²SCAN+rVV10 can choose the wrong magnetic order, or give one to a crystal that really has none."], "caution": "The crystal's structure or ground state is in some doubt; see the notes after the results.", "structure": {"cell": {"a": 13.299, "b": 4.03, "c": 10.064, "beta": 91.69}, "sites": [["Mn", "2a", 0, 0, 0], ["Mn", "2c", 0, 0, 0.5], ["Sb", "4i", 0.2938, 0, 0.1849], ["Se", "4i", 0.072, 0, 0.7581], ["Se", "4i", 0.3626, 0, 0.9445], ["I", "4i", 0.3642, 0, 0.5745]], "relaxed_in": "r²SCAN+rVV10", "starting_structure": "a measured one from the Crystallography Open Database"}, "ground_state": {"method": "r²SCAN+rVV10", "program": "dft", "energy_above_hull_meV_per_atom": 0, "magnetic_order": "antiferromagnetic"}, "notes_on_the_results": {"notes": ["One of the crystal's layers was to be taken out into vacuum, but its magnetic electrons settled in another state than they have in the crystal, so the two energies can't be compared.", "The remaining notes are on the crystal's structure and ground state.", "The ground state's band edges weren't searched for again with spin–orbit coupling, so its gap with that may be too wide."]}, "run_times": {"this_calculation": ["r²SCAN+rVV10 single point, 2 runs (20 atoms, spin-polarised): 14 s (36 k-points) and 18 s (9 k-points, cell with vacuum) on 16 vCPUs (AMD EPYC).", "r²SCAN+rVV10 single point (20 atoms, 9 k-points, spin-polarised, cell with vacuum): 2.7 min on 16 vCPUs (AMD EPYC).", "Together these used 52 vCPU-minutes."]}}